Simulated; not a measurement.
{"formula": "BiCoSbO6", "space_group": "P4_2nm", "property": "Bader charges", "method": {"name": "r²SCAN+U (U = 2.3 eV on Co), with Bader's analysis of the density", "program": "our DFT code", "known_error": "In our tests on over 100 crystals, our DFT code's and VASP's mean charges of an element differed by 0.01 e in the median, and by about 0.3 e at most, in perchlorates, where our DFT code's match a calculation with all the electrons."}, "notes": ["A Bader charge is not an oxidation state: in a salt it's usually smaller, and in an alloy it also counts how the atoms share the space.", "Our own script averages the atoms' charges, and gives any maximum of the density on a bond between two like atoms of a non-metal or metalloid to those atoms.", "Electrons between the atoms, as in an electride, count as an atom's unless the density has a maximum there.", "The values leave out spin–orbit coupling.", "The remaining notes are on the crystal's structure and ground state.", "r²SCAN+U can choose the wrong magnetic order, or give one to a crystal that really has none."], "caution": "The crystal's structure or ground state is in some doubt; see the notes after the results.", "values": {"mean_charges_e": {"Bi": 2.63, "Co": 1.49, "Sb": 3.07, "O": -1.2}, "mean_basin_volumes_Å3": {"Bi": 12.7, "Co": 9.0, "Sb": 9.2, "O": 12.9}}, "structure": {"cell": {"a": 4.753, "c": 9.578}, "sites": [["Bi", "2a", 0, 0, 0], ["Co", "2a", 0, 0, 0.3316], ["Sb", "2a", 0, 0, 0.6655], ["O", "4c", 0.1871, 0.1871, 0.5051], ["O", "4c", 0.1942, 0.1942, 0.8245], ["O", "4c", 0.2027, 0.2027, 0.1675]], "relaxed_in": "r²SCAN+U (U = 2.3 eV on Co)", "starting_structure": "a calculated one from the Alexandria database"}, "ground_state": {"method": "r²SCAN+U", "program": "our DFT code", "energy_above_hull_meV_per_atom": 55, "magnetic_order": "antiferromagnetic"}, "notes_on_the_results": {"notes": ["The remaining notes are on the crystal's structure and ground state.", "The crystal comes out as a metal with its U, which suits insulators: a U favours moments, and an order of charges or orbitals that would open a gap can be missed."]}, "run_times": {"this_property": ["Our DFT code, r²SCAN+U single point with Bader charges (36 atoms, 216 k-points, spin-polarised): 2.6 min on 16 vCPUs (AMD EPYC)."]}}